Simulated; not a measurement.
{"formula": "NaSr3UO6", "space_group": "R-3c", "property": "refractive index and optical absorption", "method": {"name": "r²SCAN+U by independent particles, moved to HSE06's gap, without excitons, local fields, phonons or spin–orbit coupling", "program": "dft", "known_error": "We have no test on magnets, and in our tests on 54 other crystals with direct gaps over 1.2 eV, it missed the refractive index measured below the gap by 3% on average."}, "notes": ["In a magnet one shift for all transitions is crude, and those within an ion's own shell, which colour many such crystals, are missing. With uranium, spin–orbit coupling could lower the edge by anything from almost nothing to about 1.2 eV, and no value from this spectrum is corrected for that. If p, d or f levels of uranium form a band edge, spin–orbit coupling mixes them, which can brighten a weak or forbidden transition, though not one that parity forbids, and can shrink the spread between polarisations. r²SCAN+U misplaces the f levels of uranium, so the transitions from or to them are unreliable.", "Spin–orbit coupling, which is left out, splits a partly filled f shell, and may change the gap and this spectrum markedly.", "The onsets share the error of HSE06's gap. We have no test on such magnets, and in our tests on four magnetic dioxides of actinides HSE06 missed the measured gap by 0.3 eV on average.", "Coordinates of k are in the reciprocal axes of the conventional cell.", "The remaining notes are on the crystal's structure and ground state.", "The ground state's moments on uranium are the spins alone, without the orbital moments that spin–orbit coupling brings. The real moments on uranium, and their order, may be quite different, or they may vanish.", "In our tests on UO₂, CeO₂ and CeF₃, the gap in r²SCAN+U was about 1 to 3 eV too narrow (against the measured gaps in Chen and Kaltsoyannis, J. Phys. Chem. C 126, 11426, 2022; Lukens et al., Chemical Science, 2023; and Itoh et al., Journal of Luminescence, 2009).", "With spin–orbit coupling a gap in r²SCAN+U is usually too narrow, so it needn't be nearer the real one than the gap without.", "r²SCAN+U can choose the wrong magnetic order, or give one to a crystal that really has none."], "caution": "The crystal's structure or ground state is in some doubt; see the notes after the results.", "values": {"refractive_index_at_long_wavelengths": 1.86, "electronic_permittivity": 3.46, "refractive_index_at_589_nm": 1.89, "refractive_index_at_589_nm_by_polarisation": {"across c": 1.89, "along c": 1.88}, "birefringence_at_long_wavelengths": 0.01, "birefringence_at_589_nm": 0.011, "abbe_number": 39, "onset_of_direct_absorption_at_1_per_μm_eV": 5.71, "onset_above_band_gap_eV": 1.66, "onset_of_direct_absorption_at_10_per_μm_eV": 5.91, "direct_absorption_at_589_nm_per_μm": 0, "efficiency_of_an_ideal_solar_cell_0.5_μm_thick_by_direct_absorption_percent": 0.0}, "structure": {"cell": {"a": 10.142, "c": 11.822}, "sites": [["Na", "6a", 0, 0, 0.25], ["Sr", "18e", 0.3433, 0, 0.25], ["U", "6b", 0, 0, 0], ["O", "36f", 0.0343, 0.1897, 0.3969]], "relaxed_in": "r²SCAN+U (U = 1 eV on uranium)", "starting_structure": "a guess, made by putting other elements into another crystal's structure, and relaxing or resizing it with learned potentials"}, "ground_state": {"method": "r²SCAN+U", "program": "dft", "energy_above_hull_meV_per_atom": 0, "magnetic_order": "ferromagnetic", "kind_of_order_is_decided_in_this_method": false}, "notes_on_the_results": {"notes": ["Every transition is moved up by 1.21 eV, which makes the least direct gap 4.05 eV, as in HSE06. That is also its band gap.", "The transition across r²SCAN+U's least direct gap, at the zone-boundary point k = (0.5, 0.5, 0), is forbidden or nearly so: its Kane energy 2|p|²/m is under 0.01 eV. The first transition at that point whose mean Kane energy is 1 eV or more lies 2.17 eV higher.", "Direct absorption that is under 1 per μm, but can still matter in a thick piece, begins at the least direct gap of 4.05 eV.", "Some polarisation reaches 1 per μm at 5.53 eV, and at 5.74 eV all of them do, a spread of 0.21 eV. By axis, it is first reached at 5.53 eV across c and 5.74 eV along c.", "Up to 11 eV, the mean ε₂, smoothed by 0.1 eV, has peaks of 2.9 at 6.4 eV and 5.6 at 8.5 eV.", "The remaining notes are on the crystal's structure and ground state.", "The magnetic order is undecided, since the lowest states are too close to rank with confidence.", "The gap depends on the order: in r²SCAN+U and on the same k-points, another state, with opposed spins and no net moment, has a gap that is 0.11 eV wider."]}, "run_times": {"this_property": ["HSE06 single point with band energies, 2 runs (22 atoms, 3×3×3 k-mesh, bands at 3 k-points, spin-polarised): 3.8 to 4.0 min each on 16 vCPUs (Intel Xeon).", "PBEsol+U single point, 2 runs (22 atoms, 2×2×2 k-mesh, spin-polarised): 13 to 17 s each on 4 vCPUs (Intel Xeon).", "PBEsol+U search for the lowest filling of the orbitals (22 atoms, 2×2×2 k-mesh, spin-polarised, light settings): 2.2 min on 4 vCPUs (Intel Xeon).", "r²SCAN+U single point with independent-particle optics, 2 runs (22 atoms, 112 k-points, spin-polarised): 49 s (1 k-point for the optics, 91 empty bands) and 10 min (127 empty bands, k·p interpolation between the k-points) on 16 vCPUs (Intel Xeon).", "Together these used 5.3 vCPU-hours."]}}